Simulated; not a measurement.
{"formula": "CeRu4Sn6", "space_group": "I-42m", "property": "altermagnetism and spin splitting", "method": {"name": "r²SCAN", "program": "dft", "known_error": "Its classing of a given order agreed with a second analysis for all 137 antiferromagnets in our tests, so it is as sure as the calculated order and structure."}, "notes": ["The values leave out spin–orbit coupling.", "The remaining notes are on the crystal's structure and ground state.", "r²SCAN leaves the 4f electron of trivalent Ce at the Fermi level, which can make an insulator a metal. A partly filled 4f shell has several states in r²SCAN, and a calculation can end in one that is up to 0.1 eV per atom above the lowest.", "r²SCAN can give a metal moments that are too large, or that the real one lacks, and can choose the wrong order."], "values": {"is_altermagnet": false, "largest_spin_moment_within_a_sphere_μB": 0.73}, "structure": {"cell": {"a": 6.892, "c": 9.803}, "sites": [["Ce", "2a", 0, 0, 0], ["Ru", "8i", 0.1747, 0.1747, 0.4223], ["Sn", "4c", 0, 0.5, 0], ["Sn", "8i", 0.1755, 0.1755, 0.7042]], "relaxed_in": "r²SCAN", "starting_structure": "a calculated one from the Materials Project"}, "ground_state": {"method": "r²SCAN", "program": "dft", "energy_above_hull_meV_per_atom": 0, "magnetic_order": "antiferromagnetic"}, "notes_on_the_results": {"notes": ["In the calculated order, spins are parallel out to 6.89 Å, and opposed in all of the Ce–Ce pairs at 6.91 Å and in none at 9.75 Å. The real crystal's pattern can be another.", "It isn't an altermagnet, since a translation takes one spin's atoms to the other's, which makes the two spins' bands the same at every k-point. None of the orders that were searched is one."]}}